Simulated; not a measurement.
{"formula": "Na3Sc(PO4)2", "space_group": "C2/m", "property": "spin–orbit splittings at the band edges", "method": {"name": "r²SCAN with spin–orbit coupling", "program": "dft", "known_error": "In our tests on 11 semiconductors with no atom heavier than tellurium, r²SCAN's split-off energies were typically 5% under the measured ones (in Carrier and Wei, arXiv:cond-mat/0403409), while its gaps are usually too narrow, and its spin splittings have had only one test against measurement (Sakano et al., arXiv:1205.3005)."}, "notes": ["The bands, and so the gap, were made self-consistent with spin–orbit coupling, with no atom moved.", "The crystal has an inversion, which with time reversal keeps every level twofold, so no band's spins are split.", "Coordinates of k are in the reciprocal axes of the conventional cell.", "The remaining notes are on the crystal's structure and ground state.", "The gap in r²SCAN is typically 20 to 30% too narrow, by our tests."], "values": {"r²SCAN_gap_without_the_coupling_eV": 4.85, "r²SCAN_gap_with_the_coupling_eV": 4.85, "valence_top_at": "zone-boundary point k = (1, 0, 0)", "conduction_bottom_at": "zone-boundary point k = (1, 0, 0)", "valence_spin_splitting_meV": 0, "valence_spin_splitting_coefficient_α_eV_Å": 0, "conduction_spin_splitting_meV": 0, "conduction_spin_splitting_coefficient_α_eV_Å": 0}, "structure": {"cell": {"a": 8.644, "b": 5.449, "c": 6.997, "beta": 90.63}, "sites": [["Na", "2a", 0, 0, 0], ["Na", "4i", 0.311, 0, 0.7729], ["Sc", "2c", 0, 0, 0.5], ["P", "4i", 0.3462, 0, 0.2731], ["O", "4i", 0.2345, 0, 0.4432], ["O", "4i", 0.2565, 0, 0.0872], ["O", "8j", 0.0472, 0.2692, 0.7133]], "relaxed_in": "r²SCAN", "starting_structure": "a calculated one, made by putting other elements into a structure from the Materials Project or the Crystallography Open Database and relaxing it with the learned potential PET-OMat"}, "ground_state": {"method": "r²SCAN", "program": "dft", "energy_above_hull_meV_per_atom": 0, "magnetic_order": "none"}, "notes_on_the_results": {"notes": ["Without the coupling, neither edge is a threefold level that lies clear of the other bands, so no split-off energy is given."]}, "run_times": {"this_property": ["r²SCAN+SOC single point with band energies (14 atoms, 64 k-points, with a search for the band edges over many further k-points): 21 s on 16 vCPUs (Intel Xeon)."]}}